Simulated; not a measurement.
{"formula": "CuH", "space_group": "P6_3mc", "property": "the elastic constants, and the bulk, shear and Young's moduli", "method": {"name": "small strains, starting from the crystal as relaxed in BLYP", "program": "our DFT code", "run_in": "BLYP", "as_run": ["Our DFT code strained the relaxed crystal, in BLYP."], "in_general": "The cell is strained slightly along each independent direction, its atoms are relaxed, and the elastic constants are read from the stresses, in the ground state's own method and magnetic order. The moduli are Hill's means for a dense polycrystal at 0 K. They say how a perfect crystal gives at first, and nothing of when it yields or breaks. Our DFT code, VASP or ABINIT gives the forces and stresses, and our own scripts fit the constants to them. Outside our DFT code they also relax the atoms, and they correct VASP's stress for its cutoff."}, "notes": ["Our DFT code strained the relaxed crystal, in BLYP."], "values": {"bulk_modulus_in_GPa": 91, "shear_modulus_in_GPa": 29, "Young's_modulus_in_GPa": 80}, "structure": {"cell": {"a": 2.911, "c": 4.709}, "sites": [["Cu", "2b", "1/3", "2/3", 0], ["H", "2b", "1/3", "2/3", 0.3782]], "relaxed_in": "BLYP", "starting_structure": "a measured one from the Crystallography Open Database"}, "notes_on_the_results": {"notes": ["Elastic constants in GPa (atoms relaxed under strains of about 1%, x along a and y in the plane of a and b): C₁₁ = 130, C₁₂ = 71.4, C₁₃ = 71.2, C₃₃ = 128, C₄₄ = 29.4.", "A polycrystal, by Hill's mean: bulk modulus 90.8 GPa, shear modulus 29.4 GPa, Young's modulus 79.5 GPa, Poisson's ratio 0.35."]}, "run_times": {"this_calculation": ["Our DFT code, BLYP relaxation in a fixed cell for the elastic constants, 4 runs (4 atoms, 1,764 k-points, 3 steps): 4 to 10 s each on 4 vCPUs (AMD EPYC), summing to 28 s."]}}